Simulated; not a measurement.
{"material": "amorphous Zn₃₆Sn₃₁In₂₀W₁₃ oxide", "nominal_atomic_percent": {"In": 7.49, "O": 62.55, "Sn": 11.61, "W": 4.87, "Zn": 13.48}, "how_its_cells_were_made": "The learned potential PET-MAD-S 1.6 cooled 6 melts of about 102 atoms (starting temperature 3300 to 3900 K) at 72 to 85 K/ps, with its pressure corrected to DFT's, to 45% of their starting temperature, and then to 300 K in a few ps. VASP, in r²SCAN+rVV10 without spin, then relaxed each glass's atoms and volume at 0 K. Springs kept the hot anions from pairing. So fast a quench leaves more disorder than a real glass has, and the composition may really crystallise or unmix.", "cell": "Number 5 of 6. One cell's values scatter about the glass's.", "atoms_in_the_cell": {"In": 6, "O": 61, "Sn": 12, "W": 5, "Zn": 13}, "structure": {"method": "A learned potential's quench, last relaxed in r²SCAN+rVV10 by our DFT code.", "cubic_cell_side_angstrom": 10.667, "positions_angstrom": {"In": [[4.42, 0.51, 2.17], [8.24, 4.14, 10.31], [4.51, 8.74, 4.55], [4.82, 4.35, 1.42], [1.94, 2.91, 1.39], [6.83, 3.27, 7.67]], "O": [[6.26, 4.67, 0.03], [3.05, 1.38, 6.3], [7.47, 2.17, 9.45], [2.32, 8.07, 10.29], [4.84, 1.53, 3.9], [3.76, 10.29, 8.44], [8.3, 7.63, 7.69], [5.96, 4.51, 3.17], [2.76, 6.06, 5.88], [4.34, 3.64, 5.39], [7.66, 4.99, 8.43], [0.54, 1.43, 7.69], [0.21, 7.63, 6.45], [0.38, 5.97, 4.03], [5.28, 1.89, 7.86], [2.2, 1.49, 2.93], [9.97, 2.12, 4.8], [9.84, 8.32, 10.32], [7.58, 1.62, 3.72], [4.8, 10.59, 0.2], [8.29, 1.57, 7.13], [9.96, 3.38, 9.18], [1.7, 3.79, 4.8], [2.72, 6.41, 8.39], [0.88, 10.58, 5.44], [3.21, 9.77, 3.19], [1.45, 6.52, 1.24], [1.01, 1.66, 10.5], [5.47, 7.17, 5.79], [10.15, 4.87, 6.47], [8.7, 4.02, 3.62], [9.29, 10.1, 7.7], [9.27, 0.25, 10.18], [7.33, 8.29, 0.19], [3.48, 7.09, 3.37], [4.92, 4.6, 7.78], [3.24, 8.96, 6.2], [3.01, 4.39, 2.47], [1.42, 9.85, 1.36], [1.05, 8.54, 3.67], [1.44, 4.31, 10.36], [4.08, 2.39, 0.98], [5.91, 9.59, 3.06], [1.06, 9.58, 8.55], [5.17, 7.64, 8.83], [0.33, 6.4, 8.89], [2.9, 2.38, 9.02], [6.98, 4.08, 5.75], [8.4, 2.63, 1.21], [9.26, 5.74, 0.56], [4.33, 8.11, 1.08], [6.76, 10.17, 8.79], [9.98, 0.6, 2.62], [7.32, 6.76, 2.06], [8.35, 6.8, 5.0], [8.96, 9.65, 4.94], [0.08, 3.22, 2.48], [3.7, 5.62, 10.59], [6.15, 9.81, 5.79], [1.72, 3.92, 7.63], [9.51, 8.07, 2.47]], "Sn": [[4.08, 8.96, 9.93], [3.65, 3.08, 7.28], [2.18, 10.41, 7.07], [6.12, 2.94, 4.35], [10.42, 4.09, 4.66], [10.19, 8.26, 8.29], [10.08, 7.8, 4.51], [1.17, 10.51, 3.31], [9.75, 0.59, 6.05], [1.18, 5.83, 7.09], [2.41, 5.53, 3.98], [2.46, 8.18, 1.93]], "W": [[0.91, 2.68, 8.96], [1.99, 6.09, 10.18], [8.18, 0.6, 8.86], [9.2, 2.24, 2.73], [8.8, 7.42, 0.97]], "Zn": [[3.0, 2.27, 4.51], [4.4, 1.49, 9.83], [3.91, 7.38, 7.13], [7.57, 5.62, 3.56], [5.34, 5.67, 9.34], [0.51, 10.26, 10.43], [6.07, 8.18, 1.78], [7.24, 10.38, 4.18], [5.31, 0.04, 7.22], [8.49, 5.76, 6.89], [7.02, 8.16, 8.98], [7.24, 8.18, 6.02], [5.27, 5.31, 5.91]]}}, "density": {"method": "The volume that VASP's r²SCAN+rVV10 gave after the learned potential's quench.", "known_error": "It was 4% from the measured density (root mean square) in 45 oxide glasses and dense films.", "g_per_cm3": 6.65}, "thermal_conductivity": {"method": "Calculated by the harmonic theory of Allen and Feldman, in r²SCAN+rVV10 without spin, by our plane-wave PAW DFT code. That relaxed the cell's atoms again at its volume, to 0.003 eV/Å, and found its force constants by perturbation theory, at 500 eV and Γ. They were interpolated to 4×4×4 wavevectors, with the long-ranged forces of the Born charges. A mode's diffusivity sums its couplings to the others by the heat flux, and we gave that sum's delta function a Gaussian's standard deviation of 1 meV, which is four spacings of the lower half of the modes. The modes have Bose–Einstein statistics, and the structure is frozen at every temperature. Anharmonicity, the long free paths of sound waves, any electrons' heat and a film's interfaces are left out.", "known_error": "It usually reads low, and it failed its check on films. For about 55 bulk oxide glasses at room temperature, it gave a median 0.8 of the measured value, and 0.65 to 1.1 for eight in ten. About a quarter of those were measured as diffusivities, which we multiplied by our own heat capacities. For 19 oxide and nitride films the median was 0.8 too, but that range was 0.5 to 1.6, and it predicted the changes between one laboratory's films no better than assuming none. In–Zn and In–Ga–Zn oxides read 0.45 to 0.75, and no oxide of Hf or Zr could be checked. Other temperatures are nearly unchecked, and the cold values can be much lower still, as Si₃N₄'s was at 100 K.", "at_300_k_w_per_m_k": 0.737, "along_x_y_and_z_at_300_k_w_per_m_k": [0.691, 0.748, 0.773], "by_temperature_w_per_m_k": {"100 K": 0.408, "150 K": 0.539, "200 K": 0.629, "250 K": 0.693, "300 K": 0.737, "400 K": 0.793, "500 K": 0.824, "600 K": 0.842}}, "dielectric_response": {"method": "Perturbation theory in r²SCAN+rVV10 by our DFT code, on a shifted 2×2×2 mesh, with the ions' part from the harmonic modes at Γ. One soft mode can dominate that part in a cell.", "known_error": "These weren't themselves checked against measurements. In 356 oxide cells both constants were a median 2% above those of a method in VASP, whose static constant erred by about 25% against measured oxides. That one was 1.6 to 1.8 times too high for five of nine films with much La or Zr, and only 0.4 to 0.6 of the four highest measured constants, those of Nb₂O₅, SrTa₂O₆, LaLuO₃ and a bismuth borate.", "electronic_dielectric_constant": 4.33, "static_dielectric_constant": 15.3, "mean_born_charges_e": {"In": 3.5, "O": -2.11, "Sn": 4.14, "W": 5.71, "Zn": 2.25}}, "run_times": ["r²SCAN+rVV10 relaxation, perturbation theory with a field and Allen–Feldman sums in our DFT code (97 atoms): 531 s on 16 vCPUs (AMD EPYC)."]}